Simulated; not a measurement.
{"formula": "CoSb2O6", "space_group": "P-31m", "property": "orbital make-up of the electronic states", "method": {"name": "r²SCAN+U (U = 2.3 eV on Co), with Löwdin's projections of the states", "program": "our DFT code", "known_error": "In our tests on eleven compounds of Cr to Ni, VASP's U, which acts on other orbitals than our DFT code's, gave the d states 1 to 9 points more of the valence edge, in one made the lowest empty state another band's, and moved the d states' centre up by up to 0.4 eV and the anion's p down by up to 0.6 in the five where those were compared, while another choice of orbitals often changes a share by 10 to 60% of itself."}, "notes": ["Our DFT code projects the states on free atoms' orbitals, made orthogonal by Löwdin's method, and our own script averages over energy, so counts and shares are approximate.", "A shell's centre is the mean energy of the middle 80% of its filled states, over all its element's atoms, and its marks are the means around their 10% and 90% points. Its count includes its share of the bonds, so a formally empty shell has one too.", "What a shell has below the lowest energy that is counted, as in the 2s bands of N, O and F, is left out, so its count can be short.", "Energies are from the valence-band top, and states are counted down to −12 eV, or −17 for Sb 5s. A shell may have gaps between its marks, so its centre is a mean and needn't be a level. Weight in a distant band can pull a mark far out, and the centre too.", "The U lowers the filled states of the shell that it acts on and raises the empty ones, so these figures depend on its size.", "The shares of the highest filled and the lowest empty state are means over any states that are degenerate with them. Those within 0.3 eV can differ, since a flatter band nearby can outweigh that state.", "These states are calculated without spin–orbit coupling, which would split Sb 5p.", "The remaining notes are on the crystal's structure and ground state.", "In our tests on oxides, the gap in r²SCAN with a U missed measured ones by 0.5 eV on average, and was about as often too wide as too narrow.", "r²SCAN+U can choose the wrong magnetic order, or give one to a crystal that really has none."], "caution": "Some of these results are doubtful; see the notes after them.", "structure": {"cell": {"a": 5.193, "c": 4.481}, "sites": [["Co", "1a", 0, 0, 0], ["Sb", "2d", "1/3", "2/3", 0.5], ["O", "6k", 0.3516, 0, 0.263]], "relaxed_in": "r²SCAN+U (U = 2.3 eV on Co)", "starting_structure": "a calculated one from the Open Quantum Materials Database"}, "values": {"filled_shells": {"Co 3d": {"electrons_per_atom": 7.1, "centre_eV": -2.21, "lower_mark_eV": -4.6, "upper_mark_eV": -0.1}, "Sb 5s": {"electrons_per_atom": 0.7, "centre_eV": -8.24, "lower_mark_eV": -9.2, "upper_mark_eV": -6.5}, "Sb 5p": {"electrons_per_atom": 1.1, "centre_eV": -4.83, "lower_mark_eV": -5.9, "upper_mark_eV": -2.8}, "O 2p": {"electrons_per_atom": 5.1, "centre_eV": -2.8, "lower_mark_eV": -6.2, "upper_mark_eV": -0.7}}, "shares_within_0.3_eV_of_the_valence_band_top_percent": {"Co 3d": 63, "O 2p": 36, "the rest": 1}, "shares_within_0.3_eV_of_the_conduction_band_bottom_percent": {"Sb 5s": 36, "O 2p": 20, "Co 3d": 1, "the rest": 43}, "shares_of_the_highest_filled_state_percent": {"Co 3d": 58, "O 2p": 41, "the rest": 1}, "shares_of_the_lowest_empty_state_percent": {"Sb 5s": 36, "O 2p": 16, "Co 3d": 1, "the rest": 47}}, "ground_state": {"method": "r²SCAN+U", "program": "our DFT code", "energy_above_hull_meV_per_atom": 82, "magnetic_order": "antiferromagnetic"}, "notes_on_the_results": {"notes": ["The rest of the states lies in shells that aren't named, such as most elements' outer s, or in no orbital, as between the atoms. At the conduction-band bottom it is so large that the named shells are a poor description. Most metals' empty p shells aren't projected on, so their neighbours' counts and shares take in part of that weight.", "The remaining notes are on the crystal's structure and ground state.", "The crystal lies 82 meV per atom above another structure of this formula, a measured one (COD 1530639) in space group P4_2/mnm.", "The electrons with a U may settle in several states, and this is the lowest that a search found in this cell."]}, "run_times": {"this_property": ["Our DFT code, r²SCAN+U single point with density of states (18 atoms, 108 k-points, 1,183-point k-mesh for the density of states, spin-polarised): 20 s on 16 vCPUs (AMD EPYC)."]}}